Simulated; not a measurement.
{"formula": "Ra3PbSe4", "space_group": "Cmmm", "property": "refractive index and optical absorption", "method": {"name": "r²SCAN+rVV10 by independent particles, moved to HSE06's gap, without excitons, local fields, phonons or spin–orbit coupling", "program": "dft", "known_error": "In our tests on 54 crystals with direct gaps over 1.2 eV, it missed the refractive index measured below the gap by 3% on average, while Abbe numbers were about a quarter too high, and absorption near the edge was often only half the measured."}, "notes": ["If p, d or f levels of Pb form a band edge, spin–orbit coupling mixes them, which can shrink the spread between polarisations.", "The onsets share the error of HSE06's gap. In our tests on 56 compounds of Tl, Pb or Bi, HSE06 without spin–orbit coupling missed the measured gap by 0.5 eV on average, and was usually too wide.", "Coordinates of k are in the reciprocal axes of the conventional cell.", "The remaining notes are on the crystal's structure and ground state.", "Nearly all the compounds of Ra from which the hull is built are copies of like elements' compounds, so a missing competing phase is likelier than usual.", "The gap in r²SCAN+rVV10 is typically 20 to 30% too narrow, by our tests.", "With spin–orbit coupling a gap in r²SCAN+rVV10 is usually too narrow, so it needn't be nearer the real one than the gap without."], "caution": "Some of these results are doubtful; see the notes after them.", "structure": {"cell": {"a": 9.387, "b": 13.277, "c": 4.709}, "sites": [["Ra", "2a", 0, 0, 0], ["Ra", "4f", 0.25, 0.25, 0.5], ["Pb", "2b", 0.5, 0, 0], ["Se", "4h", 0.2635, 0, 0.5], ["Se", "4i", 0, 0.2574, 0]], "relaxed_in": "r²SCAN+rVV10", "starting_structure": "a guess, made by putting other elements into another crystal's structure, with its cell estimated from like compounds, by learned potentials and a fit to DFT's volumes"}, "values": {"refractive_index_at_long_wavelengths": 2.46, "electronic_permittivity": 6.04, "refractive_index_at_589_nm": 2.68, "refractive_index_at_589_nm_by_polarisation": {"along a": 2.65, "along b": 2.67, "along c": 2.72}, "birefringence_at_long_wavelengths": 0.037, "birefringence_at_589_nm": 0.063, "abbe_number": 7.7, "onset_of_direct_absorption_at_1_per_μm_eV": 2.89, "onset_above_band_gap_eV": 0.09, "onset_of_direct_absorption_at_10_per_μm_eV": 3.2, "direct_absorption_at_589_nm_per_μm": 0, "efficiency_of_an_ideal_solar_cell_0.5_μm_thick_by_direct_absorption_percent": 5.7}, "ground_state": {"method": "r²SCAN+rVV10", "program": "dft", "energy_above_hull_meV_per_atom": 34, "magnetic_order": "none"}, "notes_on_the_results": {"notes": ["Every transition is moved up by 0.32 eV, which makes the least direct gap 2.83 eV, as in HSE06. That is also its band gap, to within 0.02 eV.", "The transition across r²SCAN+rVV10's least direct gap, at the zone-boundary point k = (0.5, 0.5, 0), is allowed: its Kane energy 2|p|²/m is 1.23 eV, as a mean over polarisations (3.2 along a, 0.45 along b and 0.00 along c).", "Some polarisation reaches 1 per μm at 2.84 eV, and at 3.11 eV all of them do, a spread of 0.27 eV. By axis, it is first reached at 2.84 eV along a, 3.11 eV along b and 3.03 eV along c.", "Up to 10 eV, the mean ε₂, smoothed by 0.1 eV, has peaks of 12 at 4.2 eV and 5.3 at 6.7 eV.", "Sunlight (AM1.5G) offers 3.0 mA/cm² above the band gap of 2.81 eV, of which a film 500 nm thick on a mirror, with no reflection at its front, absorbs 2.5. With only the radiative loss of a perfect absorber with that gap, a film's efficiency would be 5.7%.", "Spin–orbit coupling, which is left out, narrows the least direct gap by 0.43 eV, and may move the onsets by as much. The Abbe number would be lower, with the edge so near to blue light. A solar cell's efficiency could be far from this one."]}, "run_times": {"this_property": ["HSE06 single point with band energies (8 atoms, 45 k-points, bands at 8 k-points): 13 s on 32 vCPUs (AMD EPYC).", "r²SCAN+rVV10 single point with independent-particle optics, 2 runs (8 atoms, 54 k-points): 24 s (1 k-point for the optics, 36 empty bands) and 3.7 min (65 empty bands, k·p interpolation between the k-points) on 4 vCPUs (AMD EPYC).", "Together these used 23 vCPU-minutes."]}}